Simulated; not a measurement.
{"material": "amorphous W₅₁Y₂₀P₁₇Al₁₂", "nominal_atomic_percent": {"Al": 12.0, "P": 17.0, "W": 51.0, "Y": 20.0}, "how_its_cells_were_made": "The learned potential PET-MAD-S 1.6 cooled 6 melts of about 100 atoms (starting temperature 2900 to 3300 K) at 32 to 36 K/ps, with its pressure corrected to DFT's, to 45% of their starting temperature, and then to 300 K in a few ps. VASP, in r²SCAN at one k-point, without spin, then relaxed each glass's atoms and volume at 0 K. So fast a quench leaves more disorder than a real glass has, and the composition may really crystallise or unmix.", "caution": "Some of these results are doubtful; see the notes after them.", "cell": "Number 5 of 6. One cell's values scatter about the glass's.", "atoms_in_the_cell": {"Al": 12, "P": 17, "W": 50, "Y": 19}, "structure": {"method": "A learned potential's quench, relaxed in r²SCAN by VASP.", "cubic_cell_side_angstrom": 12.227, "positions_angstrom": {"Al": [[5.64, 8.18, 6.52], [11.95, 1.38, 7.46], [8.37, 6.33, 2.09], [6.31, 8.96, 11.26], [3.93, 6.26, 10.61], [7.06, 1.24, 5.89], [9.56, 4.9, 9.07], [1.77, 3.34, 2.2], [3.59, 7.18, 0.88], [9.97, 8.0, 9.11], [8.87, 1.7, 1.0], [9.77, 9.04, 2.0]], "P": [[1.02, 8.55, 4.75], [5.66, 4.15, 9.19], [10.38, 2.85, 4.15], [0.04, 12.09, 2.93], [4.38, 7.69, 8.55], [7.27, 6.52, 6.49], [11.39, 8.32, 11.84], [3.36, 1.53, 3.18], [4.5, 8.58, 4.48], [2.39, 4.55, 5.12], [5.42, 11.9, 0.68], [2.89, 10.96, 0.73], [7.38, 8.51, 1.49], [5.44, 0.06, 7.79], [2.14, 11.88, 6.52], [9.93, 9.09, 5.89], [5.74, 3.27, 5.27]], "W": [[8.91, 8.05, 11.8], [11.6, 2.24, 1.9], [2.01, 6.96, 8.74], [8.87, 5.32, 11.86], [6.46, 1.62, 12.05], [7.32, 3.93, 1.22], [11.0, 6.72, 1.53], [1.35, 3.91, 7.42], [7.98, 9.09, 7.43], [7.77, 11.99, 8.12], [1.28, 11.68, 11.13], [11.18, 6.11, 10.85], [5.5, 4.38, 11.71], [9.78, 6.62, 6.5], [10.32, 11.36, 8.31], [11.53, 0.86, 10.06], [1.73, 0.71, 1.42], [11.05, 7.92, 4.05], [11.8, 3.49, 9.35], [4.03, 2.48, 0.95], [3.34, 11.86, 8.86], [3.7, 0.61, 11.31], [10.83, 10.5, 10.88], [9.67, 1.43, 6.1], [7.71, 3.48, 10.46], [11.95, 8.42, 7.09], [0.77, 11.17, 8.59], [8.77, 0.61, 10.68], [1.17, 2.37, 11.78], [10.8, 3.89, 6.65], [10.38, 3.0, 11.48], [6.18, 6.67, 0.36], [2.8, 4.73, 0.32], [9.56, 2.09, 8.71], [11.12, 0.21, 0.41], [1.68, 4.83, 10.05], [5.65, 9.83, 8.54], [0.57, 6.09, 5.86], [6.0, 11.5, 10.47], [0.36, 8.73, 9.63], [1.81, 1.77, 9.16], [8.32, 9.97, 9.92], [9.84, 4.13, 1.99], [3.72, 3.05, 10.27], [6.06, 1.68, 9.46], [11.81, 6.07, 8.25], [10.78, 5.44, 4.26], [12.22, 4.62, 0.53], [8.64, 11.19, 5.91], [1.36, 6.9, 11.74]], "Y": [[7.58, 3.85, 7.32], [2.64, 11.14, 3.87], [0.76, 2.13, 4.71], [1.5, 6.36, 2.96], [7.03, 6.74, 9.41], [4.3, 5.36, 7.01], [6.16, 1.31, 2.99], [4.62, 4.68, 2.95], [3.74, 1.88, 6.44], [7.75, 8.3, 4.28], [5.67, 10.89, 5.52], [8.02, 4.38, 4.43], [3.3, 9.33, 10.66], [4.94, 9.5, 1.92], [8.03, 11.03, 0.62], [11.9, 11.02, 5.54], [0.58, 9.62, 1.52], [2.71, 9.19, 6.85], [9.6, 0.0, 3.34]]}}, "density": {"method": "The volume that VASP's r²SCAN gave after the learned potential's quench.", "known_error": "Against 31 measured amorphous metals it was 3% high on average, and its root-mean-square error in a change was 9%.", "g_per_cm3": 10.7}, "resistivity": {"method": "Calculated by the Kubo–Greenwood formula, in r²SCAN without spin, by our plane-wave PAW DFT code, at 500 eV on a shifted 3×3×3 mesh. The formula's delta function is broadened to a half-width of 0.1 eV at 1/e of its height. The conductivity is averaged over the axes. The structure is VASP's relaxed one, with no thermal motion, so the temperature enters only by the Fermi function. Spin–orbit coupling, localisation beyond the cell, and a real sample's impurities, voids and surfaces are left out.", "known_error": "It narrowly missed our bar on 93 measured amorphous metals with under 40% of Mn, Fe and Co. It was about 10% low on average, and the root-mean-square error of the logarithm was 26% (32% among films), against 53% for one constant. By a split made afterwards, the 71 that are based on transition metals give 21% against 28%, with 83% of clearly different pairs in the right order, where our bar is 85%. All ten that measure over 300 µΩ cm came out at 0.4 to 0.7 of that. Only one of the 93 held nitrogen, and none was a boride or phosphide of an early transition metal.", "cautions": ["Some of these results are doubtful; see the notes after them."], "at_300_k_microohm_cm": 244.0, "at_other_broadenings_microohm_cm": {"0.05 eV": 257.0, "0.2 eV": 238.0, "0.4 eV": 222.0}, "notes_on_the_results": {"cautions": ["In this cell, the program found no broadening at which the conductivity is level at 300 K.", "The ten checked alloys that were calculated at over 200 µΩ cm came out at 0.5 to 1.4 of their measured values, and mostly too low."]}}, "density_of_states": {"method": "Our sums over the same levels, in r²SCAN without spin, by our plane-wave PAW DFT code, each broadened by exp(−x²/s²) with s = 0.15 eV, and counting both spins.", "known_error": "It wasn't checked against measurements. A measured Sommerfeld coefficient is larger than the bare one, by the electrons' coupling to vibrations and spins.", "at_the_fermi_level_per_ev_and_atom": 0.55}, "notes_on_the_results": {"caution": ["Some or all of this alloy's cells have partly unmixed, into domains about as wide as a cell. So the values can depend on the cell's size, and needn't be a uniform glass's."]}, "run_times": ["r²SCAN ground state and Kubo–Greenwood sums in our DFT code (98 atoms): 262 s on 16 vCPUs (AMD EPYC)."]}